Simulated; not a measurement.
{"formula": "MgZnSe2", "space_group": "P-4m2", "property": "a dopant's or impurity's charge states, levels and formation energy", "of": {"defect": "Be on Mg's site"}, "series": ["Guests on Mg's site in MgZnSe2 (P-4m2)", "Be on Mg's site in different crystals"], "results": {"r²SCAN+rVV10": {"method": {"name": "r²SCAN+rVV10 supercell at one k-point, searched from several starting structures in PBEsol, corrected for its size, and set against HSE06's band edges, with the energies of the states that are stable or nearly so from a larger supercell of 96 atoms", "program": "VASP 6.6.1 for the supercells and the alignment of the band edges, and our DFT code for the host's permittivities, gap in HSE06 and competing phases, with our own scripts for the search, the relaxations and the size correction", "known_error": "As it's run here, against 16 measured levels of s and p elements on a site (12 in Si or Ge), this method was 0.09 eV off on average, or 7% of the gap (34% at worst), where guessing mid-gap is 31% off. That passed our mark. It gave no value for 2 more. The tests of the method as it's run here weren't blind: the calculation, and our rules for which values count, were refined after results on those cases had been seen, though nothing was fitted to them. Formation energies were checked only for 8 interstitial 3d metals in Si, and were 0.43 eV (16%) from measured ones on average, and mostly too low.", "formation_energies": "They are VASP's, all lowered by 0.01 eV, which is our DFT code's difference from it on single points at a charge of 0, each with its own elements. That is because VASP's PAW files here are lighter."}, "values": {"host_band_gap_in_HSE06_eV": 2.94, "stable_charges": [0], "transition_levels": [], "formation_energy_with_fermi_level_at_valence_band_top_eV": {"+2": 0.49, "0": 0.17}, "formation_energy_with_fermi_level_in_mid_gap_eV": 0.17, "growth_for_these_energies": {"favours_the_defect": "most", "chemical_potentials_from_elements_at_0_K_eV": {"Be": -1.81, "Mg": -2.88}, "in_equilibrium_with": ["the phases into which the crystal would decompose, in its place", "solid BeSe from the Materials Project", "solid MgSe from the Materials Project"]}}, "bader_charges": {"method": "Bader's partition of r²SCAN+rVV10's density in our DFT code, on VASP's structures and spins, in units of e. They are usually much smaller than formal charges.", "by_the_cell's_charge": {"0": {"guest": 1.65, "atom_that_it_replaces": 1.65, "nearest_neighbours": [{"element": "Se", "count": 4, "mean_charge": -1.24, "in_the_perfect_crystal": -1.25}]}}}, "second_code": {"method": "Our DFT code repeated the stable states in r²SCAN+rVV10 as single points on VASP's structures and spins, with its own PAW files and its own energies of the elements. It then searched each for a lower electronic state, with the spin free and the atoms held. The structures, the band edges, any change in a larger supercell and any hydrogen-like estimate are taken from the first calculation, so those aren't checked.", "formation_energy_from_the_elements_in_mid_gap": {"VASP_eV": 1.25, "dft_eV": 1.24, "difference_as_percent": -1.2}, "search_by_charge": {"0": "It found no state more than 0.05 eV lower."}}}, "HSE06": {"method": {"name": "HSE06 supercell at one k-point, with the atoms relaxed from where r²SCAN+rVV10 left them after a search in PBEsol, and corrected for its size, with r²SCAN+rVV10's changes of energy in a larger supercell of 96 atoms", "program": "Our DFT code, after the semilocal runs in VASP 6.6.1, with our own scripts for the search, the relaxations and the size correction", "known_error": "As it's run here, against 18 measured levels of s and p elements on a site (13 in Si or Ge), this method was 0.08 eV off on average, or 9% of the gap (36% at worst), and mostly too high, where guessing mid-gap is 32% off. That passed our mark. The tests of the method as it's run here weren't blind: the calculation, and our rules for which values count, were refined after results on those cases had been seen, though nothing was fitted to them."}, "values": {"host_band_gap_eV": 2.94, "stable_charges": [0], "transition_levels": []}}, "DD-RSH-CAM": {"method": {"name": "DD-RSH-CAM supercell at one k-point, with the atoms relaxed from where r²SCAN+rVV10 left them after a search in PBEsol, and corrected for its size, with r²SCAN+rVV10's changes of energy in a larger supercell of 96 atoms", "program": "Our DFT code, after the semilocal runs in VASP 6.6.1, with our own scripts for the search, the relaxations and the size correction", "known_error": "As it's run here, against 16 measured levels of s and p elements on a site (13 in Si or Ge), this method was 0.10 eV off on average, or 10% of the gap (42% at worst), and mostly too high, where guessing mid-gap is 31% off. That passed our mark. It gave no value for 2 more. The tests of the method as it's run here weren't blind: the calculation, and our rules for which values count, were refined after results on those cases had been seen, though nothing was fitted to them."}, "values": {"host_band_gap_eV": 3.75, "stable_charges": [2, 0], "further_charges_may_be_stable": true, "transition_levels": [{"charges": "+2/0", "above_valence_band_eV": 0.28, "below_conduction_band_eV": 3.48}]}}}, "agreement": "The functionals r²SCAN+rVV10, HSE06 and DD-RSH-CAM disagree on whether this defect can turn positive (a donor level): in r²SCAN+rVV10 and HSE06 it is stable at a charge of 0; in DD-RSH-CAM at +2 and 0. A level counts here however deep it is, and needn't dope the crystal. Further charges may be stable in DD-RSH-CAM. No level has a value in two of them. These results aren't independent: the hybrids start from r²SCAN+rVV10's structures and spins, or from each other's, and try no other charge, and r²SCAN+rVV10 takes HSE06's band edges.", "formation_energy_from_the_elements_in_mid_gap": {"about": "The guest comes from its element at 0 K, and any atom that it replaces returns to its own, so no compound limits their chemical potentials. The Fermi level is in the middle of HSE06's gap, and each method has its own lowest charge there. The elements have r²SCAN's structures and magnetic orders in each method, but for weak moments and moves worth under 0.05 eV, and any change that r²SCAN found in a larger supercell is added in each. Unless it's noted otherwise, the r²SCAN and rev-vdW-DF2 values are VASP's, shifted by our DFT code's difference from it on single points in r²SCAN. The HSE06 value comes from the same code and supercells as its levels, with no dispersion forces. The rev-vdW-DF2 value comes from single points in VASP on r²SCAN's structures and spins, at each charge within 0.5 eV of the lowest in r²SCAN. HSE06's and rev-vdW-DF2's formation energies haven't been checked against measurements.", "r²SCAN+rVV10": {"program": "VASP, shifted towards our DFT code", "charge": 0, "energy_eV": 1.24}, "HSE06": {"program": "our DFT code", "charge": 0, "energy_eV": 1.06, "by_charge_with_fermi_level_at_valence_band_top_eV": {"0": 1.06}}, "rev-vdW-DF2": {"program": "VASP, shifted towards our DFT code", "charge": 0, "energy_eV": 0.94}, "agreement": {"on_the_sign": "they agree", "spread_eV": 0.3, "spread_as_percent_of_the_mean_size": 28}}, "explaining_quantities": {"about": "These are for the first supercell, and the charges that came out stable, except those whose energy is only an estimate. Each functional relaxes from the last one's structure, and stops once it's predicted to gain under 8 meV more (16 in r²SCAN, after its first step), so distances may be a few hundredths of an Å off its own minimum, or still the last one's. One k-point can split bonds that should be equal, by as much as 6% for a soft centre in a narrow gap, and so a splitting of that size doesn't show a real distortion. A guest's move off its site may be false too. Orbitals are Kohn–Sham ones at the supercell's one k-point, which misses the band edges, and count from that functional's own valence-band top with no correction for the cell's charge, so they aren't transition levels. The nearest atoms needn't all be bonded.", "host_band_edges_on_r²SCAN+rVV10's_structure_with_the_mean_potentials_aligned": {"r²SCAN+rVV10": {"valence_band_top_eV": 0.0, "conduction_band_bottom_eV": 2.42}, "HSE06": {"valence_band_top_eV": -0.35, "conduction_band_bottom_eV": 2.6}}, "host_static_permittivity_in_r²SCAN_principal_values": [7.8, 8.1, 8.1], "r²SCAN+rVV10": {"moments_and_shares": "within VASP's atomic spheres", "nearest_atoms_of_the_replaced_atom_Å": {"Se": [2.55, 2.55, 2.55, 2.55]}, "by_charge": {"0": {"no_atom_moved_in_this_functional": true, "nearest_atoms_Å": {"Se": [2.28, 2.28, 2.28, 2.28]}, "guest_off_its_site_Å": 0.01, "largest_move_of_a_host_atom_Å": 0.27, "the_cell's_moment_μB": 0, "highest_filled_orbital": {"eV": -0.2, "percent_on_the_guest": 0}, "lowest_empty_orbital": {"eV": 3.37, "percent_on_the_guest": 0}}}}, "HSE06": {"moments_and_shares": "Hirshfeld's and Voronoi's, in our DFT code", "nearest_atoms_of_the_replaced_atom_Å": {"Se": [2.54, 2.54, 2.54, 2.54]}, "by_charge": {"0": {"no_atom_moved_in_this_functional": true, "nearest_atoms_Å": {"Se": [2.28, 2.28, 2.28, 2.28]}, "guest_off_its_site_Å": 0.01, "largest_move_of_a_host_atom_Å": 0.27, "the_cell's_moment_μB": 0, "highest_filled_orbital": {"eV": -0.22, "percent_on_the_guest": 0}, "lowest_empty_orbital": {"eV": 3.96, "percent_on_the_guest": 1}}}}, "DD-RSH-CAM": {"moments_and_shares": "Hirshfeld's and Voronoi's, in our DFT code", "nearest_atoms_of_the_replaced_atom_Å": {"Se": [2.54, 2.54, 2.54, 2.54]}, "by_charge": {"+2": {"nearest_atoms_Å": {"Se": [2.17, 2.17, 2.28, 2.28]}, "guest_off_its_site_Å": 0.26, "largest_move_of_a_host_atom_Å": 0.95, "the_cell's_moment_μB": 0, "highest_filled_orbital": {"eV": -0.27, "percent_on_the_guest": 0}, "lowest_empty_orbital": {"eV": 3.27, "percent_on_the_guest": 1}}, "0": {"no_atom_moved_in_this_functional": true, "nearest_atoms_Å": {"Se": [2.27, 2.27, 2.27, 2.27]}, "guest_off_its_site_Å": 0.01, "largest_move_of_a_host_atom_Å": 0.27, "the_cell's_moment_μB": 0, "highest_filled_orbital": {"eV": -0.22, "percent_on_the_guest": 0}, "lowest_empty_orbital": {"eV": 4.78, "percent_on_the_guest": 1}}}}}, "structure": {"host": {"relaxed_in": "r²SCAN+rVV10", "relaxed_by": "our DFT code", "cell": {"a": 4.081, "c": 5.816}, "sites": [["Mg", "1a", 0, 0, 0], ["Zn", "1c", 0.5, 0.5, 0.5], ["Se", "2g", 0, 0.5, 0.2628]], "starting_structure": "an ordered model of a disordered alloy, made by putting other elements into a structure from the Materials Project or the Crystallography Open Database and relaxing it with the learned potential PET-OMat"}, "defect_in_r²SCAN+rVV10": {"supercell_vectors_Å": [[-4.081, -8.161, -5.816], [4.081, -8.161, 5.816], [-8.161, 4.081, 5.816]], "the_16_nearest_atoms_from_the_guest_by_charge_Å": {"0": [["Se", 1.83, 0.0, -1.35], ["Se", 0.0, -1.85, 1.34], ["Se", -1.84, 0.0, -1.36], ["Se", 0.0, 1.85, 1.34], ["Zn", -2.0, -2.0, 2.82], ["Zn", 2.0, 1.99, 2.83], ["Zn", -2.01, 2.0, 2.82], ["Zn", 2.0, -2.0, -2.83], ["Zn", 2.01, 2.0, -2.83], ["Zn", 2.01, -2.0, 2.83], ["Zn", -1.99, 2.02, -2.84], ["Zn", -2.0, -2.01, -2.84], ["Mg", -4.01, 0.02, 0.02], ["Mg", 4.04, -0.02, -0.03], ["Mg", -0.02, -4.05, -0.01], ["Mg", 0.0, 4.06, 0.0]]}}}, "notes": {"on all the methods": ["Charges from +2 to −2 were calculated, in a supercell of 48 atoms whose images lie 10.8 Å apart. There, at one mean-value k-point, away from Γ, VASP relaxed 33 defect structures with PBEsol, and then, with r²SCAN+rVV10, the best at each charge that the defect held. A relaxation stops, often at its first step in the second functional, once it is predicted to gain under 4 meV more in the first or 8 meV in the second (16 after its first step), and that gain is counted. One that runs out of steps may have up to 50 meV left. The size correction (after Kumagai and Oba) uses a static permittivity of 7.8 to 8.1 by axis. Of the structures in PBEsol, 16 began from random distortions, at charges of +2 and 0, and twelve of these came to no usable end. Where PBEsol left other forms near the best there, the lowest few were relaxed in r²SCAN+rVV10 too. Last, one in PBEsol began from the best structure of a nearby charge. That stage found no clearly lower state that is counted.", "An electron that might trap itself beside it wasn't sought.", "Only the nearest neighbours are listed, so longer bonds may be left out.", "Every value leaves out spin–orbit coupling, which in r²SCAN+rVV10 narrows the host's gap by 0.12 eV (5%).", "The host was relaxed with its symmetry kept. On a coarser k-mesh that both codes took, VASP's gap with the supercell's PAW files differs from our DFT code's in HSE06 by −0.015 eV (−0.5%), and in DD-RSH-CAM by −0.023 eV (−0.6%).", "DD-RSH-CAM's share of exact exchange comes from the electronic permittivity in r²SCAN, and wasn't made self-consistent. Fitted to the screening in the random-phase approximation on r²SCAN's bands, its inverse range is 1.19 Å⁻¹.", "The search can still miss a lower structure. In 91 settled defects of a random sample, twelve further random starting structures at each charge that they held lowered the least energy at some Fermi level by over 0.1 eV in 11, in r²SCAN's first supercell. The median of those falls was 0.4 eV (17% of the gap), and the largest 1.9 eV. Counting unstable charges too, 27 of 424 states fell by over 0.1 eV. This record's values include no such further random structures.", "To scale any error here, 0.1 eV is 3.4% of this crystal's gap in HSE06. The tests and other runs of ours that the methods' notes cite mostly used earlier builds of the programs."], "on r²SCAN+rVV10": ["Aligned by the mean electrostatic potential, HSE06's valence-band top lies 0.35 eV below r²SCAN+rVV10's, and its conduction-band bottom 0.18 eV above r²SCAN+rVV10's, whose gap is 2.42 eV with the supercell's settings. Unless it is said below, a deep level stays put while those edges move, so its depth changes by that edge's shift.", "With r²SCAN+rVV10, VASP also relaxed the states that are stable or nearly so in a larger supercell, of 96 atoms whose images lie 14.2 Å apart, and corrected them likewise. That changed their energies by +0.07 eV at +2 and −0.01 eV at 0. The results include those changes, while the structures are the first cell's. Any other charge takes the change of the nearest one that was repeated. Counting from the valence-band top, the first cell alone gave no level in the gap.", "The defect is neutral at every Fermi level, with no level in the gap. No positive state was found to be stable in the gap (though the crossing (+2/0) lies only 0.16 eV inside the valence band).", "At a charge of 0, it has 4 Se at 2.28 Å, where Mg had 4 Se at 2.55 Å.", "At a charge of +2 it or the atoms near it can rearrange, but the best such structure that was found misses being stable by 0.32 eV where it comes nearest: it has 4 Se at 2.18 to 2.29 Å, where Mg had 4 Se at 2.55 Å, and lies 0.3 Å off the site, and 2 Se atoms have moved 0.9 Å off their sites, and two Se have formed a bond of 2.43 Å.", "These energies put the crystal 29 meV per atom above its competing phases of other formulas, which is within the functional's error, so it is taken as level with them, which narrows the chemical potentials' range or fixes them.", "HSE06 often makes so wide a gap too narrow, by a few tenths of an eV or, in the widest, by over 2 eV, so levels may lie further from one edge or both than is given, and one just inside the true gap may be missed. The edges' error also passes into the formation energies of charged states, and of those with a shallow or localised carrier.", "The chemical potentials rest on energies at 0 K in r²SCAN+rVV10, by our DFT code, of the elements, the host and any competing phases, each relaxed within its symmetry and searched for lower magnetic states in small cells. Those phases were picked from lists of known and predicted crystals by earlier calculations and learned potentials' estimates, so one may have been missed. Unmeasured cells that seem to be only the host with a little of the guest weren't counted.", "The formation energy depends only on the difference between the two chemical potentials, and other pairs may give the same."], "on HSE06": ["Our DFT code then relaxed the perfect cell and two of the defect's structures in HSE06, on the same lattice but without dispersion forces. The perfect cell's atoms moved by up to 0.01 Å, which gained 0.00 eV, and the defect's structures were given the same moves beforehand. The valence-band top and the gap of 2.94 eV are HSE06's by our DFT code for the crystal's own cell, whose atoms were relaxed likewise, but on a k-mesh and with its symmetry kept. That hardly changed the gap.", "At each structure's end our DFT code searched for a lower electronic state, with the net spin free. The atoms were held in that search, so it can miss a state that is lower only once they have moved. For the states that count it found none more than 0.03 eV lower.", "With r²SCAN+rVV10, VASP also relaxed the states that are stable or nearly so in a larger supercell, of 96 atoms whose images lie 14.2 Å apart, and corrected them likewise. That changed their energies by +0.07 eV at +2 and −0.01 eV at 0. HSE06 wasn't run in that cell, and its energies at those charges are given the same changes. Any other charge takes the change of the nearest one that was repeated.", "The defect is neutral at every Fermi level, with no level found in the gap. No positive state was found to be stable in the gap (though the crossing (+2/0) lies only 0.06 eV inside the valence band). No negative state was found to be stable in the gap.", "Counting from the valence-band top, the study from r²SCAN+rVV10's energies, in the same gap, has no level in the gap.", "At a charge of 0, it has 4 Se at 2.28 Å, where Mg had 4 Se at 2.55 Å.", "At a charge of +2 it can rearrange, but the best such structure that was found misses being stable by 0.12 eV where it comes nearest: it has 4 Se at 2.17 to 2.28 Å, where Mg had 4 Se at 2.55 Å, and lies 0.3 Å off the site, and 2 Se atoms have moved 0.9 to 1.0 Å off their sites, and two Se have formed a bond of 2.37 Å.", "The defect's own relaxation in HSE06 gained 0.01 eV at +2 and 0.00 eV at 0.", "HSE06 often makes so wide a gap too narrow, by a few tenths of an eV or, in the widest, by over 2 eV, so levels may lie further from one edge or both than is given, and one just inside the true gap may be missed."], "on DD-RSH-CAM": ["Our DFT code then relaxed the perfect cell and two of the defect's structures in DD-RSH-CAM, on the same lattice but without dispersion forces. The perfect cell's atoms moved by up to 0.02 Å, which gained 0.04 eV, and the defect's structures were given the same moves beforehand. The valence-band top and the gap of 3.75 eV are DD-RSH-CAM's by our DFT code for the crystal's own cell, whose atoms were relaxed likewise, but on a k-mesh and with its symmetry kept. That widened the gap by 0.01 eV. DD-RSH-CAM's share of exact exchange falls from 100% at short range to 19% at long range, which is the inverse of the crystal's electronic permittivity, and is half way between at 0.4 Å.", "At each structure's end our DFT code searched for a lower electronic state, with the net spin free. The atoms were held in that search, so it can miss a state that is lower only once they have moved. For the states that count it found none more than 0.03 eV lower.", "With r²SCAN+rVV10, VASP also relaxed the states that are stable or nearly so in a larger supercell, of 96 atoms whose images lie 14.2 Å apart, and corrected them likewise. That changed their energies by +0.07 eV at +2 and −0.01 eV at 0. DD-RSH-CAM wasn't run in that cell, and its energies at those charges are given the same changes. Any other charge takes the change of the nearest one that was repeated.", "As the Fermi level rises through the gap, the defect's charge goes from +2 to 0. (+2/0) lies 0.28 eV above the valence-band top and 3.48 eV below the conduction-band bottom. It takes more than one electron at once, and there the charge +1 lies at most 0.28 eV higher (which is what a free hole adds to the charge of 0), so the size of any negative U isn't known. No negative state was found to be stable in the gap.", "Counting from the valence-band top, the study from r²SCAN+rVV10's energies, in HSE06's gap of 2.9 eV, has no level in the gap.", "At a charge of 0, it has 4 Se at 2.27 Å, where Mg had 4 Se at 2.54 Å. At a charge of +2, it has 4 Se at 2.17 to 2.28 Å, where Mg had 4 Se at 2.54 Å, and lies 0.3 Å off the site, and 2 Se atoms have moved 0.9 to 1.0 Å off their sites, and two Se have formed a bond of 2.36 Å.", "The defect's own relaxation in DD-RSH-CAM gained 0.01 eV at +2 and 0.00 eV at 0.", "That near the valence-band top, and at so high a charge, (+2/0) may not lie in the gap at all, given the error of the correction for the cell's size.", "This Be has no valence electron left to give once the defect's charge is 0, so at +2 the further holes are on the host's atoms."]}, "run_times": ["HSE06 single point, with a search for lower states, in our DFT code (48 atoms): 129 s on 8 vCPUs (AMD EPYC).", "HSE06 relaxation, with a search for lower states, in our DFT code, 3 runs (48 atoms): 86 to 169 s each on 8 vCPUs (AMD EPYC).", "HSE06 band edges of the host in our DFT code (4 atoms): 5 s on 16 vCPUs (AMD EPYC).", "HSE06 relaxation of the host's own cell in our DFT code (4 atoms): 27 s on 8 vCPUs (Intel Xeon).", "HSE06 band edges of the host in our DFT code (4 atoms): 19 s on 8 vCPUs (Intel Xeon).", "DD-RSH-CAM single point, with a search for lower states, in our DFT code (48 atoms): 221 s on 8 vCPUs (AMD EPYC).", "DD-RSH-CAM relaxation, with a search for lower states, in our DFT code, 3 runs (48 atoms): 172 to 196 s each on 8 vCPUs (AMD EPYC).", "DD-RSH-CAM band edges of the host in our DFT code (4 atoms): 6 s on 16 vCPUs (AMD EPYC).", "DD-RSH-CAM relaxation of the host's own cell in our DFT code (4 atoms): 16 s on 8 vCPUs (Intel Xeon).", "DD-RSH-CAM band edges of the host in our DFT code (4 atoms): 14 s on 8 vCPUs (Intel Xeon).", "HSE06 single point of a reference in our DFT code, 2 runs (2 atoms): 12 to 17 s each on 8 vCPUs (AMD EPYC).", "r²SCAN+rVV10 single point, with a search for lower states, in our DFT code, 2 runs (48 atoms): 41 to 104 s each on 8 vCPUs (AMD EPYC, Intel Xeon).", "r²SCAN+rVV10 single point of a reference in our DFT code, 2 runs (2 atoms): 4 to 5 s each on 8 vCPUs (AMD EPYC, Intel Xeon)."]}